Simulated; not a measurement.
{"step": "As–H → H in one of that atom's back bonds", "site": "a dangling bond on As, backed by one As, one Ga and one In", "place": "1.4 Å into the In₀.₅Ga₀.₅As from interface 2, the lower As-terminated (001) face of In₀.₅Ga₀.₅As under Al₂O₃", "stack": "Al₂O₃ on As-terminated In₀.₅Ga₀.₅As(001)", "series": ["H that leaves one passivated site, to end in a back bond (at H108, a dangling bond on As, backed by one As, one Ga and one In) in a stack of Al₂O₃ on As-terminated In₀.₅Ga₀.₅As(001), by the charge", "the step X–H → H in one of that atom's back bonds (X is the site's own atom), at the dangling bonds in a stack of Al₂O₃ on As-terminated In₀.₅Ga₀.₅As(001)"], "model": "The clean cell has 247 atoms and is 11.8 × 11.7 Å in the plane. It repeats 20 Å of In₀.₅Ga₀.₅As and 12 Å of amorphous Al₂O₃, with no vacuum. The cell is a periodic stack of 20 Å of In₀.₅Ga₀.₅As(001), at its own r²SCAN lattice in the plane, and 12 Å of amorphous Al₂O₃, of about 3.2 g/cm³. The alloy is ordered, with In and Ga in alternate planes that are normal to the interface. The channel's two faces have 13 As–Al and 4 As–H bonds, and 4 As–As between their own atoms. The film has just enough oxygen to close every shell. The learned potentials NEP89 and PET-MAD melted the film and cooled it over about 110 ps, with restraints that kept the faces' chosen bonds, the layers and a small dipole, and kept it from crystallising. It was chosen from several such quenches for a clean gap and a weak field in the channel, in r²SCAN. r²SCAN made and undid 12 defects in it, to let it settle, and relaxed its atoms and its period. A real interface has many local structures, and this is only one model. Its faces' As was allowed to bond to the film's metal but not to O, which sets a large dipole. Seven As atoms there are threefold. In HSE06 the film's bands, and probably its defects' levels with them, lie 1.7 eV lower against the channel than on a cation-terminated (001) face, and the barrier for electrons is 1.1 eV in place of 2.8. Measured barriers are nearer the latter.", "method": "Plane-wave PAW DFT in our DFT code, with waves that fade out about a cutoff of 510 eV and end at 561, the one k-point (¼, ¼, ¼) and 0.01 eV of Gaussian smearing. A model of springs sketched routes for this step, with its possible partners and the sides from which they meet. A learned potential followed those, and proposed 2 routes. The meta-GGA r²SCAN took a single point at each one's top, and relaxed the ends of each, with all atoms free in a fixed lattice. It ran a climbing-image nudged elastic band of five inner images on 2 of them, and the one with about the lowest top is given, with a preference for the named bonds and for low ends. The screened hybrid HSE06 then relaxed that route's ends and band again. The values in the double range-separated hybrid HISS are single points on HSE06's structures. The values in the GGA RPBE are single points on r²SCAN's structures. The periodic images of each stage's fitted dipole are removed by this study's own model of layered dielectrics. Every functional's start, top and end were solved with a search for lower electronic states. This is one step at one site of one model, and another mechanism can be lower. The energies have no vibrations, tunnelling or temperature.", "known_errors": "Against 10 measured activation energies of H₂'s reaction with dangling bonds and of the H's loss, with zero-point terms, HSE06 was 0.35 eV off on average (16% of their size). That missed our marks, but beat predicting no change between like cases. The others' mean misses were: HISS 0.36 eV (17%), r²SCAN 0.39 eV (18%). At the Si and Ge of a channel, its barriers counted from H₂ in the gas were on average 0.33 eV too low (21%), and its energies to free an H atom 0.48 eV too high (18%). Some of the measured barriers count from H₂ dissolved in the oxide, which could move that first error by 0.1 eV (6%) either way. Those are all in Si, SiGe, SiC or SiO₂, and no other material's, passivant's or step's energy was checked. In 162 cases drawn at random, a wider search from another seed found a top over 0.1 eV lower in r²SCAN for 11, by up to 1.05 eV (65% of its barrier). In 124 cases, VASP's r²SCAN barrier on the same structures differed by 0.01 eV on average (0.9%).", "notes": ["In HSE06 and r²SCAN H248 ends on As7 alone, and not midway in a bond.", "In r²SCAN another route's start, with the reactants placed otherwise, lies 0.31 eV under this one's, so the barrier from there is that much higher."], "conventions": "The reaction energy is the end's less the start's. Each is this route's own local minimum, with the reactants or the products side by side, and their lowest form can lie well under it. Atoms keep their numbers in the clean stack, but for added ones and the site's own H, which follow those, and z runs across the layers. Each near atom is given in one periodic image, so a bond may cross the cell's edge. An IAO charge is an atom's charge in our DFT code's intrinsic atomic orbitals.", "bonds_in_HSE06": {"broken": ["As8–H248"], "formed": ["As7–H248"]}, "barrier_eV": {"HSE06": 0.67, "HISS": 0.83, "r²SCAN": 0.55, "RPBE": 0.44}, "reverse_barrier_eV": {"HSE06": 1.49, "HISS": 1.67, "r²SCAN": 1.35, "RPBE": 1.22}, "reaction_energy_eV": {"HSE06": -0.82, "HISS": -0.84, "r²SCAN": -0.8, "RPBE": -0.78}, "eV over the neutral passivated site alone": {"start": {"HSE06": 0.33, "HISS": 0.36, "r²SCAN": 0.31, "RPBE": 0.27}, "top": {"HSE06": 1.0, "HISS": 1.19, "r²SCAN": 0.86, "RPBE": 0.71}, "end": {"HSE06": -0.49, "HISS": -0.48, "r²SCAN": -0.49, "RPBE": -0.51}}, "agreement_of_the_functionals": {"spread_of_the_barrier": "0.39 eV, or 58% of HSE06's barrier", "all_give_the_reaction_energy_one_sign": true}, "paths": {"HSE06": {"distance_along_it_angstrom": [0.0, 0.56, 1.22, 1.84, 2.55, 3.28, 4.0], "uncorrected_energy_eV": [0.0, 0.07, 0.38, 0.67, -0.08, -0.67, -0.82], "lengths_angstrom": {"As7–As8": [4.19, 4.0, 3.78, 3.64, 3.8, 4.26, 4.6], "As7–H248": [3.87, 3.47, 2.83, 2.19, 1.59, 1.53, 1.52], "As8–H248": [1.51, 1.51, 1.53, 1.66, 2.24, 2.76, 3.2]}}, "r²SCAN": {"distance_along_it_angstrom": [0.0, 0.58, 1.25, 1.86, 2.56, 3.35, 4.01], "uncorrected_energy_eV": [0.0, 0.06, 0.33, 0.55, -0.06, -0.68, -0.8], "lengths_angstrom": {"As7–As8": [4.21, 4.04, 3.83, 3.67, 3.76, 4.3, 4.61], "As7–H248": [3.87, 3.5, 2.87, 2.26, 1.61, 1.53, 1.52], "As8–H248": [1.51, 1.51, 1.53, 1.63, 2.17, 2.81, 3.2]}}}, "hydrogen's_vibrations_in_r²SCAN": {"moving_atoms_with_all_others_held": ["H248"], "harmonic_modes_per_cm": {"start": [478, 590, 2194], "top": ["510i", 615, 1456], "end": [555, 598, 2138]}, "zero_point_energy_to_add_eV": {"barrier": {"H": -0.074, "D": -0.052}, "reverse_barrier": {"H": -0.076, "D": -0.054}, "reaction_energy": {"H": 0.002, "D": 0.001}}}, "rates": {"about": "Estimates as (kT/h) exp(−barrier/kT), with any zero-point term above, and with no entropy or tunnelling. They are for atoms that already lie as at that end, so the supply of a reactant isn't in them. A barrier under 0.15 eV has none, nor has a path with no top between its ends, or an end that is held or that lies over a dip. The isotope ratio is from the harmonic partition functions of the modes above. An error of 0.1 eV is a factor of 18 at 125 °C, and of 6 at 400 °C.", "forward at 125 °C": {"log10_per_second": {"HSE06": 5.4, "HISS": 3.3, "r²SCAN": 6.9, "RPBE": 8.3}, "spread_in_decades": 5.0, "rate_over_that_with_D_for_every_moving_H": 2.2}, "forward at 400 °C": {"log10_per_second": {"HSE06": 8.7, "HISS": 7.5, "r²SCAN": 9.6, "RPBE": 10.4}, "spread_in_decades": 2.9, "rate_over_that_with_D_for_every_moving_H": 1.7}, "reverse at 125 °C": {"log10_per_second": {"HSE06": -5.0, "HISS": -7.3, "r²SCAN": -3.2, "RPBE": -1.6}, "spread_in_decades": 5.7, "rate_over_that_with_D_for_every_moving_H": 2.2}, "reverse at 400 °C": {"log10_per_second": {"HSE06": 2.6, "HISS": 1.2, "r²SCAN": 3.6, "RPBE": 4.6}, "spread_in_decades": 3.4, "rate_over_that_with_D_for_every_moving_H": 1.7}}, "electrons_in_HSE06": {"gap of In₀.₅Ga₀.₅As, eV": 0.52, "start": {"iao_charges": {"H248": -0.01, "As8": 0.1, "As7": -0.41}, "localised orbitals over the valence edge of In₀.₅Ga₀.₅As": [{"eV": -0.3, "spin": "both", "filling": 1.0, "largest_shares": {"As7": 0.22, "As4": 0.1, "As20": 0.07}}]}, "top": {"iao_charges": {"H248": 0.03, "As8": -0.04, "As7": -0.3}, "localised orbitals over the valence edge of In₀.₅Ga₀.₅As": [{"eV": 0.86, "spin": "both", "filling": 0.0, "largest_shares": {"As1": 0.17, "As8": 0.14, "As7": 0.09, "H248": 0.06}}]}, "end": {"iao_charges": {"H248": 0.01, "As8": -0.15, "As7": -0.16}}}, "ends_in_HSE06": {"start": [{"atom": "H248", "bonds_angstrom": {"As8": 1.506}}, {"atom": "As8", "bonds_angstrom": {"H248": 1.506, "As1": 2.495, "Ga14": 2.638, "In11": 2.695}, "bond_angles_degrees": [102.1, 103.1, 110.8, 111.2, 113.8, 114.8]}, {"atom": "As7", "bonds_angstrom": {"Ga16": 2.427, "Al111": 2.489, "In15": 2.661}, "bond_angles_degrees": [103.6, 110.9, 131.8]}], "end": [{"atom": "H248", "bonds_angstrom": {"As7": 1.517}}, {"atom": "As8", "bonds_angstrom": {"As1": 2.5, "Ga14": 2.585, "In11": 2.69}, "bond_angles_degrees": [98.5, 102.5, 105.1]}, {"atom": "As7", "bonds_angstrom": {"H248": 1.517, "Ga16": 2.493, "Al111": 2.575, "In15": 2.77}, "bond_angles_degrees": [88.6, 91.9, 95.1, 107.4, 114.1, 138.1]}]}, "near_atoms_in_HSE06_angstrom": {"start": {"H248": [1.07, 0.98, -0.59], "As8": [1.27, 1.42, 0.84], "As7": [-1.42, -1.77, 0.5], "O167": [-0.76, -0.7, -2.66], "O241": [-0.21, 1.97, -2.35], "Al111": [-0.78, -2.28, -1.85], "In11": [2.05, -0.85, 2.07], "Ga14": [-0.9, 2.41, 1.96], "Al233": [-1.54, 0.83, -2.75], "O156": [1.13, -2.42, -2.16], "Al182": [1.36, 1.64, -3.06], "Al147": [-1.24, 3.39, -1.85], "As23": [-2.24, 0.68, 3.22], "Ga16": [-0.73, -3.56, 1.99], "In15": [-3.7, -0.9, 1.58], "As1": [3.17, 3.02, 0.64], "O136": [1.91, 0.08, -3.77], "As24": [0.49, -2.21, 3.65], "O159": [3.02, 1.96, -2.58], "O176": [-2.64, -2.55, -2.62], "As6": [1.07, -4.62, 0.65], "O227": [-0.76, -4.26, -2.26], "As22": [0.49, 3.71, 3.52], "H107": [-4.35, -3.8, 0.55]}, "top, those over 0.1 Å from the start": {"H248": [0.0, 0.0, 0.0], "As8": [0.96, 1.13, 0.75], "As7": [-1.37, -1.65, 0.44], "In15": [-3.7, -0.8, 1.64], "As1": [3.0, 2.9, 0.55]}, "end, those over 0.1 Å from the start": {"H248": [-0.83, -0.98, 0.9], "As8": [1.25, 1.38, 0.34], "As7": [-1.75, -2.12, 0.47], "O167": [-0.86, -0.65, -2.5], "In11": [2.01, -0.68, 1.91], "Ga14": [-0.65, 2.3, 1.83], "Al182": [1.38, 1.64, -2.93], "Ga16": [-0.71, -3.69, 2.11], "In15": [-3.83, -0.83, 1.77], "As24": [0.51, -2.13, 3.55]}}, "other_routes_in_r²SCAN": ["Its top lies 0.07 eV under the given one's."], "run_times": ["r²SCAN relaxation in our DFT code (247 atoms): 162 s on 16 vCPUs (AMD EPYC).", "r²SCAN single point with a search for lower states in our DFT code (247 atoms): 108 s on 32 vCPUs (AMD EPYC).", "sketches of the reaction's routes from a model of springs: 5 s on 2 vCPUs (AMD EPYC).", "searches for saddles and their ends with a learned potential, and not DFT (247 atoms): 22 s on one shared H100.", "r²SCAN single point in our DFT code, 2 runs (247 atoms): 121 to 144 s each on 16 vCPUs (Intel Xeon).", "r²SCAN relaxation of a reaction's end in our DFT code, 4 runs (247 atoms): 173 to 370 s each on 16 vCPUs (AMD EPYC, Intel Xeon).", "r²SCAN elastic band in our DFT code, 2 runs (247 atoms): 1,123 to 1,956 s each on 32 vCPUs (Intel Xeon).", "r²SCAN single point with a search for lower states in our DFT code, 3 runs (247 atoms): 15 to 21 s each on one H100.", "HSE06 relaxation in our DFT code (247 atoms): 280 s on 32 vCPUs (AMD EPYC).", "HSE06 single point with a search for lower states in our DFT code (247 atoms): 54 s on one H200.", "HSE06 relaxation of a reaction's end in our DFT code, 2 runs (247 atoms): 232 to 699 s each on 32 vCPUs (AMD EPYC, Intel Xeon).", "HSE06 elastic band in our DFT code (247 atoms): 119 s on one H100.", "HSE06 single point with a search for lower states in our DFT code, 3 runs (247 atoms): 54 to 60 s each on one H100.", "HISS single point with a search for lower states in our DFT code, 3 runs (247 atoms): 67 to 76 s each on one H100.", "HISS single point with a search for lower states in our DFT code (247 atoms): 81 s on one H200.", "RPBE single point with a search for lower states in our DFT code, 3 runs (247 atoms): 13 to 14 s each on one H100.", "RPBE single point with a search for lower states in our DFT code (247 atoms): 78 s on 32 vCPUs (AMD EPYC).", "r²SCAN displacements of hydrogen in our DFT code, 3 runs (247 atoms): 340 to 608 s each on 16 vCPUs (Intel Xeon)."]}